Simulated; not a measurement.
{"film": "Ir", "face": "Ir(100)", "precursor": "Ir(acac)3", "co_reactants": ["H2O"], "abbreviations": {"Hacac": "acetylacetone (enol), C5H8O2", "acac": "acetylacetonate, C5H7O2"}, "about": "A calculated cycle of thermal atomic layer deposition (ALD), in growth on one face of the film itself, so it says nothing of nucleation on another material. Its values are calculated, and use a measurement only where they say so. The precursor and the process may never have been tried, and volatility wasn't calculated. * marks an adsorbed species, (g) a gas and (s) a solid. Formulas show which atoms are joined, and no multiple bonds.", "caveat": "In rev-vdW-DF2's tests of this slab with Cl, CO and an adatom, a finer k-mesh than the energies' moved an energy of adsorption by up to 0.009 eV (0.5%), a wider cell (where the site was the same) by 0.02 eV (0.9%), and more held layers by 0.06 eV (3.3%), where the percentages are of those energies' mean size. This face is as it was cut. A real clean Ir(100) takes on a denser, nearly hexagonal top layer, which many adsorbates undo, and which wasn't calculated.", "series": ["Thermal ALD on Ir(100) with H2O, in which the metal's precursor changes", "Thermal ALD on Ir(100) from Ir(acac)3, in which the co-reactant changes", "Thermal ALD from Ir(acac)3 and H2O, in which the film or its face changes"], "conditions": "Ir(acac)3 at 10 Pa for 2 s, then H2O at 100 Pa for 10 s, each followed by 5 s in vacuum.", "method": {"slab": "The slab was cut from the crystal at rev-vdW-DF2's lattice (a = 3.859 Å), and is 7.7 Å thick, with its lowest 60% of atoms held. In rev-vdW-DF2 its surface energy is 22% above that of the lowest face that was tried, (111).", "dft": "Plane-wave PAW DFT in our DFT code. Each adsorbed fragment and each step was calculated alone on a slab about 11 to 14 Å wide. Learned potentials proposed poses and paths, and rev-vdW-DF2 gave the structures and the adsorbates' harmonic vibrations. r²SCAN+rVV10, optB88-vdW and RPBE are single points on those. optB88-vdW is close kin to rev-vdW-DF2, so their agreement shows little. RPBE has no dispersion, and can leave a molecule unbound on those structures, which acts as a false barrier to its landing, so its kinetics means little for bulky precursors.", "network": "The steps were listed by rule: the loss of each ligand, the scissions of small fragments, chosen transfers of H and of ligands, and the ways to volatile products. A step outside that list may be faster. A metal complex or silane that any of our cycles doses is taken only in the pose in which it lands, even where a step makes it on the face. Some have a form that is lower by 0.2 to about 2 eV, so such a step can be far too slow. A larger ligand breaks down only by the one or two routes that a rough search with the learned potential PET-MAD found easiest, and takes H in one order. That choice matters: for one Ru precursor, adding other cycles' carbon fragments cut the growth 7 to 600 times, and the precursor's own deposition thousands of times.", "rates": "Harmonic transition-state theory, on the adsorbates' own modes less a saddle's lowest, with those under 50 cm⁻¹ raised to that, and ideal gases with their full entropy. There's no tunnelling, and equivalent paths count once. Diffusion and a molecule's landing in its adsorbed state are assumed to have no barrier. An atom joins or leaves a solid, with no barrier, as a bare adatom. On a flat face a lone one usually lies well above the solid, so the last ligand may leave more easily at a real step or island. A metal atom can also do so with one of the face's O, as at a kink, and in a further run with one halogen. Either can give etching, which may or may not be real. Where DFT's layers of a compound film's own elements, or of Al or Zn, gather into islands, atoms also pass straight between those and the solids, which can speed etching as well as growth, though a step's values are a lone adatom's. Other atoms first have to leave theirs.", "simulation": "Our own mean-field rate equations, with 15 sites a nm² and nothing fitted to measurements, ran from the clean face for up to 100 cycles. Residues can go on building up for thousands, so even a growth that isn't marked as still changing may later fall, or stop. By-products never return, one with a metal, Si or B but no C or H leaves no faster than its vapour pressure in that functional allows (where it isn't also a reactant, and the calculated solids and 100 Pa of O2 can make it up; RPBE's is often many powers of ten above the others', and can give false etching), and the face keeps its structure. In a cycle, residues stay on top and block the face, and a solid that their chemical potentials favour is only noted. The precursor was also run by itself, on the steps that all its cycles on this face share, and once more with its metal's carbides, nitrides, oxides and phosphides free to grow and one atomic layer of the film within reach. Any carbon of its own can also become graphite, with no barrier, in a third such run, and in no other. In those three its own O, and its N except on a nitride, are crowded as its other fragments are. No other solid has a surface of its own, so the model can miss the growth of an oxide that ends a real window. The cycles ended sooner only where they repeated exactly, or were very slow to integrate. Any others are marked as still changing if their deposit varied by over 5% plus 0.005 atoms a nm² in the last 30, unless they swing. A swing's mean can depend on the time steps. Bare foreign adatoms that are under 1e-20 a site name no solid, unless the face also holds islands of them, or bare carbon chains.", "crowding": "A fragment's binding weakens as in DFT's layers of it, or of one with the same two or more atoms other than H, and steeply beyond the densest, which a small cell can make too sharp for a large ligand. Any other, and NH3, is raised by the layer's spreading pressure times its van der Waals footprint, and if it's volatile by at most its binding. Any attraction in DFT's layers is left out, unless single atoms gather into islands. A gas with a calculated vapour pressure counts as volatile above 1e-4 Pa, a sharp switch that can itself start or stop the growth. Only this cycle's own layers lend their curves, so another cycle on this face may crowd the same fragment differently. A molecule that may lie on top of the layer takes almost no room, so one that evaporates slowly can pile up past a layer. A metal complex's saddle is raised as its reactants are, and any other by the mean of its two sides. There are no hydrogen bonds between unlike species, so NH3 and H2O are hindered too much. In 5678 of our rev-vdW-DF2 calculations of a fragment or a saddle in a layer of another, made after this rule was chosen, the mean rise was 0.52 eV, and 0.80 eV by this rule, whose mean error was 0.50 eV (77% of the rises' mean size). 40% of those layers were of O, CO, Cl or F, and 75% on pure metals. A full layer can jam, since a step's products need their whole size in it, which can give a false lack of growth. Growth can be very sensitive to those sizes: making one residue 7% smaller cut one cycle's a hundredfold, and giving fragments that differ only in H their own sizes, in place of one, moved some onsets by over 200 K, in several functionals alike. The model also assumes that H crowds only H, that bare metal atoms crowd only each other, that a co-reactant's own O, N, halogen, Si, B, Al or Zn species crowd only each other (but for O beside a halide or oxide precursor), and that all the rest crowd each other. In DFT's layers those groups do crowd each other. The assumption stands in for a real layer's defects and for reactions on top of it, so the groups' amounts can add up to more than a real face holds. One further run has a single group. Where a layer was calculated in two cells, and its lone fragment binds more strongly in the wider one than in the narrower, that gain is left out, as is any smaller repulsion."}, "checks_against_measurements": ["This model missed our pass mark against published processes (70% of each outcome right, and temperatures within 50 K, better than guessing their median and 75% in order). So did an earlier version, whose cases guided its changes. It ran at its own doses, on flat faces, and is fitted to no case, but wasn't built blind to any. Growth counted, self-limited or not, at any temperature that the paper tried, unless one foreign solid stayed favoured. The figures are rev-vdW-DF2's. Its new cases are too few for a pass. Of 6 processes that grew the metal, it grew it in 3, but all of those are just old cases with one more dose. In 6 that grew an oxide or a nitride, it grew no metal, but nothing else either. For 7 precursors, its temperatures of decomposition were a mean 219 K from the published ones (42% of the absolute temperature; +162 K with its sign), or 120 K (23%; +40 K) if their carbon can become graphite, against 85 K for guessing their median. Many of the published ones are only upper bounds, and one is disputed. On the old cases, which are no test of the changes, it grew the metal in 19 of the 24 that did (RPBE in 4, and rev-vdW-DF2 in 2 if every adsorbate crowds every other), and wrongly in 3 of the 11 that didn't. It was off by 78 K (16%; +58 K) in 18 lowest reported temperatures of growth, against 47 K for guessing, and by 267 K (50%; +255 K) in 8 of decomposition, or 126 K (24%; +37 K) with graphite, against 86 K. Temperatures outside 50 to 650 °C count as those ends, and without graphite 9 of the 15 precursors didn't decompose below 650 °C. Most of the processes that grew the metal burn the ligands of Ru, Rh or Ir, and none confirms the model's growth from a chloride, or of a silicide or an aluminide.", "The model also missed our pass mark on published processes for Co, Cu, Ni, Pt, W and four nitrides, with no silicide or aluminide among them. They were listed beforehand, but the model was then changed after runs on closely related cycles, and a few weren't calculated. In rev-vdW-DF2 it grew the metal in 13 of 15 that did (7 if every adsorbate crowds every other, and 4 in RPBE), though two of those were only a Cu precursor's own decomposition. The count stayed at 13 until more of nitrogen's steps were added, which made it 14, but that came after these results had been seen, so the gain is no test. It grew the metal in just 2 of 12 more that had been set aside as poorer tests. It grew a conducting nitride in 2 of 10 that did, and only from 450 °C. Of 28 that gave an oxide, another nitride or nothing, it wrongly grew the conductor in 11 (4 with that crowding), and nothing in 14. With O₂ or O₃ as the only co-reactant, all 12 processes of Co, Cu, Ni and W really gave oxides, but it gave the metal in 7. It was off by a mean 122 K (23% of the absolute temperature; +89 K with its sign) in 11 lowest reported temperatures of growth, most of all on the nitrides, against 79 K for guessing their median. In 11 temperatures of decomposition, many only bounds and none on Cu or Ni, it was off by 264 K (51%; +264 K), or 135 K (26%; +84 K) with graphite, against 66 K. Those figures count as 650 °C the 2 that didn't grow below that, and the 7 that didn't decompose (1 with graphite).", "Against the tabulated enthalpies of 26 whole reactions of 12 precursors (halides, carbonyls and RuO₄), for each molecule of precursor, the mean absolute error was 1.57 eV (47% of the mean size) in rev-vdW-DF2, 1.59 (47%) in r²SCAN+rVV10, 1.94 (57%) in optB88-vdW and 1.76 (52%) in RPBE. Every one was too far uphill in every method, so the methods' spread doesn't show this error. VASP repeated three of them in all but RPBE, and was a further 0.05 to 0.36 eV uphill (2% to 13% of the error). In rev-vdW-DF2, 93 differences between them of over 0.3 eV (5.1 on average) were 15% off, and 95% had the right sign. So rev-vdW-DF2 missed our pass mark (0.5 eV and 15%). For 3 that burn two precursors' ligands, the mean absolute error was 5.53 eV (8.9% of the mean size) in rev-vdW-DF2, 4.46 (7.1%) in r²SCAN+rVV10, 5.67 (9.1%) in optB88-vdW and 4.88 (7.8%) in RPBE. So rev-vdW-DF2 missed our pass mark (the same).", "Against 15 barriers of small molecules on Ru, Rh, Ir and NiAl, derived from measurements (three are those of functionals that match molecular beams, one of them RPBE), the mean absolute error was 0.41 eV (46% of the mean size) in rev-vdW-DF2, 0.50 (55%) in r²SCAN+rVV10, 0.35 (39%) in optB88-vdW and 0.16 (18%) in RPBE. On average rev-vdW-DF2 put the 7 from the gas 0.56 eV (77%) too low, the 5 splittings on the surface 0.29 eV (31%) too low and the 3 recombinations 0.28 eV (22%) too high. In rev-vdW-DF2, 29 differences between them of over 0.2 eV (0.87 on average) were 58% off, and 86% had the right sign. So rev-vdW-DF2 missed our pass mark (0.2 eV and 25%, with differences under 50% off and 85% right in sign). RPBE met it. Trends between faces are barely tested. No measured case had a halogen, a precursor or a large ligand, or was on Mo or a silicide.", "Against 9 binding energies of H, O and small molecules on Ru, Rh and Ir, derived from measurements, the mean absolute error was 0.33 eV (29% of the mean size) in rev-vdW-DF2, 0.49 (43%) in r²SCAN+rVV10, 0.33 (29%) in optB88-vdW and 0.29 (25%) in RPBE. In rev-vdW-DF2, all of them were too strong. RPBE's error is mostly that of NH₃ and two alkanes, which it binds too weakly or not at all. In rev-vdW-DF2, 7 differences between them of over 0.2 eV (0.61 on average) were 25% off, and 100% had the right sign. So rev-vdW-DF2 missed our pass mark (0.2 eV and 25%, with differences under 50% off and 85% right in sign). Trends between faces are barely tested. No measured case had a halogen, a precursor or a large ligand, or was on Mo or a compound."], "this_network": {"fragments": 65, "steps": {"with a saddle": 88, "with no saddle on their lowest proposed path": 3, "with an estimated top": 2, "dropped, since a fragment of theirs falls apart by itself": 1, "left out for want of a value": 1}, "layers": 11, "left_out": ["C2H5* → CH3* + CH2*"]}, "how_steps_are_given": "Each functional's list is the reaction energy and the barrier (electronic, in eV), and log10 of the rate constant per second at 200, 300 and 400 °C. All are for the bare face, and count from reactants that lie apart, so crowding changes them. A rate is the constant times each reactant's coverage, and a landing's is for one site at its dose's pressure. The bonds and the prefactor are rev-vdW-DF2's, and the prefactor goes with the electronic barrier at 300 °C. The lists of fastest steps rank only scissions, chosen transfers and desorption, and not additions or most other reverse steps, which may be faster.", "cycle": {"simulation": "rev-vdW-DF2's at 275 °C", "outcome": "self-limited growth", "its last cycle's balance for each Ir atom, to two figures, without traces but with side reactions, which an endless supply of gas can make huge": "Ir(acac)3(g) + 22 H2O(g) → Ir(s) + 13 CO2(g) + 1.9 CO(g) + 33 H2(g)", "route": "One closed route along that cycle's net flows, for one unit of Ir. Others run beside it, so its net reaction needn't be the balance.", "net": {"reaction": "Ir(acac)3(g) + 24 H2O(g) → Ir(s) + 15 CO2(g) + 69/2 H2(g)", "electronic energy, and free energy at 200, 300 and 400 °C with each gas at 1 bar, in eV": {"rev-vdW-DF2": [12.47, -7.05, -9.79, -12.63], "r²SCAN+rVV10": [15.55, -3.97, -6.71, -9.55], "optB88-vdW": [11.4, -8.12, -10.86, -13.7], "RPBE": [10.07, -9.45, -12.19, -15.03]}, "agreement": "The functionals agree on the sign at 300 °C, where they differ by up to 5.48 eV, or 55% of its mean size.", "by_other_methods": {"about": "Enthalpy at 298 K, partly from measurement. The gases and the solid's free atoms are in each method, in Gaussians, with rev-vdW-DF2's vibrations. The atoms condense by their elements' measured enthalpies of sublimation (CRC Handbook, 2000), and a compound forms from its elements in rev-vdW-DF2. It has no spin–orbit coupling, whose lowering of a heavy atom would put deposition further downhill. No rate or simulation uses it. Against the tabulated enthalpies of 12 reductions of gaseous halides and oxides by H₂, the mean absolute error was 0.46 eV (20% of the mean size) in ωB97M-V, 0.55 (23%) in ωB97M(2) and 0.35 (15%) in CCSD(T). So ωB97M-V missed our pass mark (0.5 eV and 15%). On the 26 reactions by which the slabs' methods were checked, the mean absolute error was 0.72 eV (21% of the mean size) in ωB97M-V, 0.85 (25%) in ωB97M(2) and 0.32 (9.4%) in CCSD(T). On the 3 that burn ligands, the mean absolute error was 1.68 eV (2.7% of the mean size) in ωB97M-V, 1.68 (2.7%) in ωB97M(2) and 0.32 (2.1%) in CCSD(T) (on the 1 that gave a value). No scored case had Rh or Ir.", "enthalpy_at_25_°C_eV": {"ωB97M-V": 11.09, "ωB97M(2)": 10.5}}}, "doses": [{"dose": "Ir(acac)3", "sum": "Ir(acac)3(g) + 2 O* → Ir(s) + 4 CO2(g) + 21/2 H2(g) + 11 C*", "steps": [{"step": "Ir(acac)3(g) → Ir(acac)3*", "rev-vdW-DF2": [-3.12, 0.0, 3.6, 3.5, 3.5], "r²SCAN+rVV10": [-3.92, 0.0, 3.6, 3.5, 3.5], "optB88-vdW": [-3.13, 0.0, 3.6, 3.5, 3.5], "RPBE": [0.43, 0.43, -10.4, -9.6, -9.0]}, {"step": "Ir(acac)3* → Ir(CH3C(O)CHC(CH2)O)(acac)2* + H*", "rev-vdW-DF2": [-2.02, 0.67, 7.1, 8.1, 8.8], "r²SCAN+rVV10": [-2.46, 0.62, 7.6, 8.5, 9.2], "optB88-vdW": [-1.78, 0.75, 6.2, 7.4, 8.2], "RPBE": [-0.5, 0.72, 6.5, 7.7, 8.5], "bonds_at_the_saddle": "C–H 1.31 Å", "log10_prefactor": 14.0}, {"step": "Ir(CH3C(O)CHC(CH2)O)(acac)2* → Ir(acac)2* + CH3C(O)CHC(CH2)O*", "rev-vdW-DF2": [-0.87, 1.13, 4.4, 6.4, 7.7], "r²SCAN+rVV10": [-0.88, 1.3, 2.6, 4.9, 6.4], "optB88-vdW": [-0.75, 1.12, 4.5, 6.4, 7.7], "RPBE": [-1.02, 0.52, 10.9, 11.7, 12.2], "bonds_at_the_saddle": "Ir–O 2.79 Å", "log10_prefactor": 16.3}, {"step": "Ir(acac)2* → Ir(acac)* + acac*", "rev-vdW-DF2": [-0.37, 0.77, 4.5, 6.0, 7.0], "r²SCAN+rVV10": [-0.44, 0.76, 4.7, 6.1, 7.1], "optB88-vdW": [-0.29, 0.76, 4.7, 6.1, 7.1], "RPBE": [-0.34, 0.78, 4.5, 6.0, 7.0], "bonds_at_the_saddle": "Ir–O 2.44 Å", "log10_prefactor": 12.8}, {"step": "Ir(acac)* → Ir(CH3C(O)CHC(CH2)O)* + H*", "rev-vdW-DF2": [-0.5, 0.59, 7.9, 8.8, 9.4], "r²SCAN+rVV10": [-0.65, 8.1, 9.0, 9.5], "optB88-vdW": [-0.48, 0.68, 7.0, 8.0, 8.7], "RPBE": [-0.4, 0.7, 6.7, 7.8, 8.6], "bonds_at_the_saddle": "C–H 1.44 Å", "log10_prefactor": 14.0}, {"step": "Ir(CH3C(O)CHC(CH2)O)* → Ir* + CH3C(O)CHC(CH2)O*", "rev-vdW-DF2": [0.03, 0.71, 5.3, 6.6, 7.5], "r²SCAN+rVV10": [0.0, 0.73, 5.0, 6.3, 7.3], "optB88-vdW": [0.08, 0.69, 5.4, 6.7, 7.6], "RPBE": [0.24, 0.73, 5.0, 6.3, 7.3], "bonds_at_the_saddle": "Ir–O 3.24 Å", "log10_prefactor": 12.8}, {"step": "CH3C(O)CHC(CH2)O* → CH2C(O)CHC(CH2)O* + H*", "times": "2", "rev-vdW-DF2": [-0.48, 0.58, 8.0, 8.9, 9.6], "r²SCAN+rVV10": [-0.62, 0.52, 8.6, 9.4, 10.0], "optB88-vdW": [-0.43, 0.65, 7.3, 8.4, 9.1], "RPBE": [-0.36, 0.66, 7.2, 8.2, 9.0], "bonds_at_the_saddle": "C–H 1.30 Å", "log10_prefactor": 14.1}, {"step": "CH2C(O)CHC(CH2)O* → CH2C(O)CHC(CH)O* + H*", "times": "2", "rev-vdW-DF2": [-0.07, 0.61, 7.9, 8.8, 9.5], "r²SCAN+rVV10": [-0.11, 0.63, 7.7, 8.7, 9.4], "optB88-vdW": [0.02, 0.7, 6.9, 8.0, 8.8], "RPBE": [-0.08, 0.6, 8.0, 8.9, 9.5], "bonds_at_the_saddle": "C–H 1.48 Å", "log10_prefactor": 14.2}, {"step": "acac* → CH3C(CH)O* + CH3CO*", "rev-vdW-DF2": [-0.74, 0.41, 9.0, 9.8, 10.3], "r²SCAN+rVV10": [-0.91, 0.4, 9.1, 9.8, 10.4], "optB88-vdW": [-0.71, 0.41, 9.0, 9.7, 10.3], "RPBE": [-0.7, 0.35, 9.7, 10.3, 10.8], "bonds_at_the_saddle": "C–C 1.95 Å", "log10_prefactor": 13.4}, {"step": "CH2C(O)CHC(CH)O* → CHC(O)CHC(CH)O* + H*", "times": "2", "rev-vdW-DF2": [-0.12, 0.56, 8.4, 9.2, 9.8], "r²SCAN+rVV10": [-0.15, 0.59, 8.1, 9.0, 9.6], "optB88-vdW": [-0.04, 0.66, 7.4, 8.4, 9.1], "RPBE": [-0.14, 0.55, 8.6, 9.4, 9.9], "bonds_at_the_saddle": "C–H 1.48 Å", "log10_prefactor": 14.2}, {"step": "CHC(O)CHC(CH)O* → CHC(O)CC(CH)O* + H*", "times": "2", "note": "Its lowest proposed path had no saddle. Any further barrier is the height of a pose on that path over the lowest one.", "rev-vdW-DF2": [-0.39, 9.4, 10.3, 10.9], "r²SCAN+rVV10": [-0.35, 0.65, 8.4, 9.5, 10.3], "optB88-vdW": [-0.41, 0.55, 9.5, 10.4, 11.0], "RPBE": [-0.75, 0.19, 13.0, 13.1, 13.1], "log10_prefactor": 15.2}, {"step": "CHC(O)CC(CH)O* → CHC(O)CCO* + CH*", "times": "2", "rev-vdW-DF2": [-0.16, 0.84, 5.0, 6.5, 7.6], "r²SCAN+rVV10": [-0.24, 0.83, 5.1, 6.6, 7.6], "optB88-vdW": [-0.07, 0.82, 5.2, 6.7, 7.7], "RPBE": [-0.16, 0.84, 4.9, 6.5, 7.5], "bonds_at_the_saddle": "C–C 2.19 Å", "log10_prefactor": 13.9}, {"step": "CHC(O)CCO* → CHC(C)O* + CO*", "times": "2", "rev-vdW-DF2": [-0.79, 0.41, 9.1, 9.9, 10.4], "r²SCAN+rVV10": [-0.94, 0.37, 9.5, 10.2, 10.7], "optB88-vdW": [-0.84, 0.41, 9.2, 9.9, 10.4], "RPBE": [-0.95, 0.41, 9.1, 9.8, 10.4], "bonds_at_the_saddle": "C–C 1.88 Å", "log10_prefactor": 13.5}, {"step": "CH3C(CH)O* → CH3CCH* + O*", "rev-vdW-DF2": [-0.37, 0.93, 3.8, 5.5, 6.6], "r²SCAN+rVV10": [-0.31, 1.01, 2.9, 4.7, 6.0], "optB88-vdW": [-0.35, 0.95, 3.6, 5.3, 6.4], "RPBE": [-0.37, 0.98, 3.3, 5.0, 6.2], "bonds_at_the_saddle": "C–O 1.92 Å", "log10_prefactor": 13.6}, {"step": "CHC(C)O* → CCO* + CH*", "times": "2", "rev-vdW-DF2": [-1.02, 0.78, 5.9, 7.3, 8.3], "r²SCAN+rVV10": [-1.13, 0.82, 5.5, 7.0, 8.0], "optB88-vdW": [-0.9, 0.75, 6.2, 7.6, 8.5], "RPBE": [-0.99, 0.79, 5.8, 7.2, 8.2], "bonds_at_the_saddle": "C–C 2.17 Å", "log10_prefactor": 14.2}, {"step": "CH3CCH* → CH2CCH* + H*", "rev-vdW-DF2": [-0.16, 0.63, 7.1, 8.1, 8.8], "r²SCAN+rVV10": [-0.28, 7.8, 8.7, 9.3], "optB88-vdW": [-0.09, 0.72, 6.2, 7.4, 8.2], "RPBE": [0.02, 0.78, 5.5, 6.8, 7.7], "bonds_at_the_saddle": "C–H 1.45 Å", "log10_prefactor": 13.7}, {"step": "CH2CCH* → CHCCH* + H*", "rev-vdW-DF2": [0.34, 1.22, 1.9, 3.9, 5.3], "r²SCAN+rVV10": [0.24, 1.21, 2.0, 4.0, 5.4], "optB88-vdW": [0.42, 1.32, 0.8, 3.0, 4.5], "RPBE": [0.43, 1.31, 1.0, 3.1, 4.7], "bonds_at_the_saddle": "C–H 1.34 Å", "log10_prefactor": 14.6}, {"step": "CH3CO* → CH3C* + O*", "rev-vdW-DF2": [-0.1, 0.56, 7.4, 8.4, 9.1], "r²SCAN+rVV10": [-0.14, 0.6, 7.0, 8.0, 8.8], "optB88-vdW": [-0.07, 0.53, 7.7, 8.7, 9.4], "RPBE": [-0.12, 0.56, 7.5, 8.5, 9.2], "bonds_at_the_saddle": "C–O 1.99 Å", "log10_prefactor": 13.3}, {"step": "CHCCH* → CHC* + CH*", "rev-vdW-DF2": [-0.79, 0.97, 3.1, 4.8, 6.1], "r²SCAN+rVV10": [-0.91, 1.0, 2.8, 4.5, 5.8], "optB88-vdW": [-0.72, 1.04, 2.4, 4.2, 5.5], "RPBE": [-0.77, 1.0, 2.7, 4.5, 5.8], "bonds_at_the_saddle": "C–C 1.75 Å", "log10_prefactor": 13.3}, {"step": "CCO* → CO* + C*", "times": "2", "rev-vdW-DF2": [-0.96, 0.61, 6.7, 7.8, 8.5], "r²SCAN+rVV10": [-1.12, 0.61, 6.7, 7.8, 8.5], "optB88-vdW": [-0.95, 0.65, 6.3, 7.4, 8.2], "RPBE": [-1.0, 0.6, 6.8, 7.8, 8.5], "bonds_at_the_saddle": "C–C 1.79 Å", "log10_prefactor": 13.1}, {"step": "CH3C* → CH2C* + H*", "rev-vdW-DF2": [0.09, 0.8, 4.9, 6.2, 7.1], "r²SCAN+rVV10": [0.0, 0.78, 5.2, 6.5, 7.3], "optB88-vdW": [0.16, 0.87, 4.2, 5.6, 6.7], "RPBE": [0.24, 0.92, 3.7, 5.2, 6.2], "bonds_at_the_saddle": "C–H 1.53 Å", "log10_prefactor": 13.3}, {"step": "CH2C* → CHC* + H*", "rev-vdW-DF2": [-0.34, 0.41, 9.7, 10.2, 10.6], "r²SCAN+rVV10": [-0.43, 0.37, 10.1, 10.6, 10.9], "optB88-vdW": [-0.3, 0.44, 9.3, 9.9, 10.4], "RPBE": [-0.23, 0.5, 8.7, 9.5, 10.0], "bonds_at_the_saddle": "C–H 1.44 Å", "log10_prefactor": 13.8}, {"step": "CHC* → CH* + C*", "times": "2", "rev-vdW-DF2": [-0.58, 1.35, -0.8, 1.6, 3.3], "r²SCAN+rVV10": [-0.71, 1.35, -0.9, 1.6, 3.3], "optB88-vdW": [-0.47, 1.4, -1.4, 1.1, 2.9], "RPBE": [-0.56, 1.35, -0.8, 1.6, 3.3], "bonds_at_the_saddle": "C–C 1.95 Å", "log10_prefactor": 13.5}, {"step": "CO* + O* → CO2*", "times": "4", "rev-vdW-DF2": [0.86, 0.95, 2.3, 4.0, 5.2], "r²SCAN+rVV10": [0.84, 1.04, 1.4, 3.3, 4.6], "optB88-vdW": [0.95, 1.0, 1.4, 3.2, 4.5], "RPBE": [1.14, 1.14, -0.6, 1.6, 3.1], "bonds_at_the_saddle": "C–O 1.71 Å", "log10_prefactor": 12.4}, {"step": "CO2* → CO2(g)", "times": "4", "rev-vdW-DF2": [0.3, 0.3, 13.0, 13.1, 13.1], "r²SCAN+rVV10": [0.59, 0.59, 10.5, 11.6, 12.3], "optB88-vdW": [0.24, 0.24, 13.0, 13.1, 13.1], "RPBE": [-0.64, 0.0, 13.0, 13.1, 13.1], "log10_prefactor": 15.7}, {"step": "CH* → C* + H*", "times": "7", "rev-vdW-DF2": [0.09, 1.03, 3.5, 5.2, 6.5], "r²SCAN+rVV10": [0.01, 1.06, 3.3, 5.0, 6.3], "optB88-vdW": [0.13, 1.09, 2.9, 4.8, 6.1], "RPBE": [0.14, 1.08, 3.0, 4.8, 6.1], "bonds_at_the_saddle": "C–H 1.46 Å", "log10_prefactor": 14.3}, {"step": "2 H* → H2*, with no saddle by assumption", "times": "21/2", "note": "Many starts of H2* fell apart as they relaxed on the learned potential PET-MAD, so the simulation lets it split and rejoin with no saddle, beside any path that has one. DFT didn't test that.", "reaction_energy_eV": {"rev-vdW-DF2": 1.24, "r²SCAN+rVV10": 1.51, "optB88-vdW": 1.13, "RPBE": 1.04}}, {"step": "H2* → H2(g)", "times": "21/2", "rev-vdW-DF2": [0.05, 0.05, 11.7, 11.6, 11.6], "r²SCAN+rVV10": [0.07, 0.07, 11.5, 11.5, 11.4], "optB88-vdW": [0.06, 0.06, 11.5, 11.5, 11.5], "RPBE": [-0.03, 0.0, 12.6, 12.3, 12.2], "log10_prefactor": 12.1}, {"step": "Ir* → Ir(s)", "reaction_energy_eV": {"rev-vdW-DF2": -0.85, "r²SCAN+rVV10": -0.91, "optB88-vdW": -0.74, "RPBE": -0.7}}]}, {"dose": "H2O", "sum": "24 H2O(g) + 11 C* → 11 CO2(g) + 24 H2(g) + 2 O*", "steps": [{"step": "H2O(g) → H2O*", "times": "24", "rev-vdW-DF2": [-0.56, 0.0, 5.3, 5.2, 5.2], "r²SCAN+rVV10": [-0.72, 0.0, 5.3, 5.2, 5.2], "optB88-vdW": [-0.56, 0.0, 5.3, 5.2, 5.2], "RPBE": [-0.14, 0.0, 4.3, 4.3, 4.3]}, {"step": "CO2* → CO2(g)", "times": "11", "values": "as above"}, {"step": "HCO* → CO* + H*", "times": "11", "rev-vdW-DF2": [-0.87, 0.71, 7.1, 8.4, 9.3], "r²SCAN+rVV10": [-0.95, 0.84, 5.7, 7.2, 8.3], "optB88-vdW": [-0.91, 0.65, 7.7, 8.9, 9.7], "RPBE": [-1.19, 0.41, 10.3, 11.0, 11.5], "bonds_at_the_saddle": "C–H 1.17 Å", "log10_prefactor": 14.6}, {"step": "C* + H* → CH*", "times": "11", "rev-vdW-DF2": [-0.09, 0.95, 3.2, 4.9, 6.2], "r²SCAN+rVV10": [-0.01, 1.04, 2.1, 4.1, 5.5], "optB88-vdW": [-0.13, 0.96, 3.1, 4.9, 6.1], "RPBE": [-0.14, 0.94, 3.3, 5.0, 6.2], "bonds_at_the_saddle": "C–H 1.46 Å", "log10_prefactor": 13.3}, {"step": "2 H* → H2*, with no saddle by assumption", "times": "24", "values": "as above"}, {"step": "H2* → H2(g)", "times": "24", "values": "as above"}, {"step": "CO* + O* → CO2*", "times": "11", "values": "as above"}, {"step": "H2O* + O* → 2 OH*", "times": "24", "rev-vdW-DF2": [-0.47, 0.0, 13.0, 13.1, 13.1], "r²SCAN+rVV10": [-0.59, 0.0, 13.0, 13.1, 13.1], "optB88-vdW": [-0.47, 0.0, 13.0, 13.1, 13.0], "RPBE": [-0.35, 0.0, 12.8, 12.4, 12.2], "bonds_at_the_saddle": "O–H 1.22 Å, H–O 1.22 Å", "log10_prefactor": 13.1}, {"step": "OH* → H* + O*", "times": "48", "rev-vdW-DF2": [0.02, 0.84, 6.2, 7.4, 8.3], "r²SCAN+rVV10": [0.02, 0.94, 5.1, 6.5, 7.5], "optB88-vdW": [0.04, 0.9, 5.6, 6.9, 7.9], "RPBE": [0.07, 0.91, 5.4, 6.8, 7.7], "bonds_at_the_saddle": "O–H 1.40 Å", "log10_prefactor": 14.8}, {"step": "CH* + O* → HCO*", "times": "11", "rev-vdW-DF2": [0.26, 0.91, 2.9, 4.6, 5.8], "r²SCAN+rVV10": [0.32, 1.0, 1.9, 3.8, 5.1], "optB88-vdW": [0.23, 0.84, 3.7, 5.2, 6.3], "RPBE": [0.28, 0.93, 2.7, 4.4, 5.7], "bonds_at_the_saddle": "C–O 1.99 Å", "log10_prefactor": 12.6}]}]}, "competing_reactions": {"fastest_steps_of_each_reactant_and_ligand": {"Ir(acac)3*": [{"step": "Ir(acac)3* → Ir(CH3C(O)CHC(CH2)O)(acac)2* + H*", "values": "as above"}, {"step": "Ir(acac)3* → Ir(acac)2* + acac*", "note": "Its top is the highest of several saddles.", "rev-vdW-DF2": [-2.32, -4.4, -1.4, 0.7], "r²SCAN+rVV10": [-2.56, 1.71, -5.0, -1.9, 0.3], "optB88-vdW": [-2.05, 1.65, -4.3, -1.3, 0.8], "RPBE": [-1.36, 1.84, -6.3, -3.0, -0.6], "bonds_at_the_saddle": "Ir–O 2.07 Å", "log10_prefactor": 13.1}, {"step": "Ir(acac)3* → Ir(acac)3(g)", "rev-vdW-DF2": [3.12, 3.12, -10.8, -5.0, -1.0], "r²SCAN+rVV10": [3.92, 3.92, -19.4, -12.1, -7.0], "optB88-vdW": [3.13, 3.13, -11.0, -5.2, -1.1], "RPBE": [-0.43, 0.0, 13.0, 13.1, 13.1], "log10_prefactor": 22.4}], "H2O*": [{"step": "H2O* + O* → 2 OH*", "values": "as above"}, {"step": "H2O* → H2O(g)", "rev-vdW-DF2": [0.56, 0.56, 9.5, 10.3, 10.9], "r²SCAN+rVV10": [0.72, 0.72, 7.8, 9.0, 9.7], "optB88-vdW": [0.56, 0.56, 9.5, 10.3, 10.9], "RPBE": [0.14, 0.14, 13.0, 13.1, 13.1], "log10_prefactor": 15.3}, {"step": "H2O* → OH* + H*", "rev-vdW-DF2": [-0.44, 0.7, 6.1, 7.1, 7.8], "r²SCAN+rVV10": [0.77, 5.3, 6.5, 7.2], "optB88-vdW": [-0.43, 0.71, 5.9, 7.0, 7.7], "RPBE": [-0.27, 0.77, 5.3, 6.4, 7.2], "bonds_at_the_saddle": "O–H 1.46 Å", "log10_prefactor": 13.2}], "acac*": [{"step": "acac* → CH3C(CH)O* + CH3CO*", "values": "as above"}, {"step": "acac* → CH3C(O)CHC(CH2)O* + H*", "rev-vdW-DF2": [-0.56, 0.52, 7.8, 8.6, 9.1], "r²SCAN+rVV10": [-0.78, 0.38, 9.3, 9.8, 10.2], "optB88-vdW": [-0.48, 0.62, 6.8, 7.7, 8.4], "RPBE": [-0.16, 0.88, 4.0, 5.4, 6.4], "bonds_at_the_saddle": "C–H 1.34 Å", "log10_prefactor": 13.1}, {"step": "acac* + H2O* → Hacac* + OH*", "rev-vdW-DF2": [-0.32, 0.58, 6.0, 6.8, 7.4], "r²SCAN+rVV10": [-0.39, 0.64, 5.4, 6.3, 7.0], "optB88-vdW": [-0.31, 0.59, 5.9, 6.8, 7.3], "RPBE": [-0.11, 0.93, 2.3, 3.7, 4.8], "bonds_at_the_saddle": "O–H 1.16 Å, O–H 1.32 Å", "log10_prefactor": 11.9}]}, "the_precursor_alone": {"about": "One dose and purge of the precursor on the clean face at 400 °C, in rev-vdW-DF2's simulation.", "gases_given_off_less_taken_up_per_nm2": {"H2(g)": 5.7, "CO(g)": 2.4, "H2O(g)": 0.9, "Ir(acac)3(g)": -0.62, "CO2(g)": 0.23}, "left_on_each_nm2": {"C*": 6.7}, "one_of_its_routes": "Ir(acac)3(g) → Ir(s) + 4 CO(g) + 17/2 H2(g) + 2 H2O(g) + 11 C*", "steps": [{"step": "Ir(acac)3(g) → Ir(acac)3*", "values": "as above"}, {"step": "Ir(acac)3* → Ir(CH3C(O)CHC(CH2)O)(acac)2* + H*", "values": "as above"}, {"step": "Ir(CH3C(O)CHC(CH2)O)(acac)2* → Ir(acac)2* + CH3C(O)CHC(CH2)O*", "values": "as above"}, {"step": "Ir(acac)2* → Ir(acac)* + acac*", "values": "as above"}, {"step": "Ir(acac)* → Ir(CH3C(O)CHC(CH2)O)* + H*", "values": "as above"}, {"step": "Ir(CH3C(O)CHC(CH2)O)* → Ir* + CH3C(O)CHC(CH2)O*", "values": "as above"}, {"step": "CH3C(O)CHC(CH2)O* → CH2C(O)CHC(CH2)O* + H*", "times": "2", "values": "as above"}, {"step": "CH2C(O)CHC(CH2)O* → CH2C(O)CHC(CH)O* + H*", "times": "2", "values": "as above"}, {"step": "acac* → CH3C(CH)O* + CH3CO*", "values": "as above"}, {"step": "CH2C(O)CHC(CH)O* → CHC(O)CHC(CH)O* + H*", "times": "2", "values": "as above"}, {"step": "CHC(O)CHC(CH)O* → CHC(O)CC(CH)O* + H*", "times": "2", "values": "as above"}, {"step": "CHC(O)CC(CH)O* → CHC(O)CCO* + CH*", "times": "2", "values": "as above"}, {"step": "CHC(O)CCO* → CHC(C)O* + CO*", "times": "2", "values": "as above"}, {"step": "CH3C(CH)O* → CH3CCH* + O*", "values": "as above"}, {"step": "CHC(C)O* → CCO* + CH*", "times": "2", "values": "as above"}, {"step": "CH3CCH* → CH2CCH* + H*", "values": "as above"}, {"step": "CH2CCH* → CHCCH* + H*", "values": "as above"}, {"step": "CH3CO* → CH3C* + O*", "values": "as above"}, {"step": "CHCCH* → CHC* + CH*", "values": "as above"}, {"step": "CCO* → CO* + C*", "times": "2", "values": "as above"}, {"step": "CH3C* → CH2C* + H*", "values": "as above"}, {"step": "CH2C* → CHC* + H*", "values": "as above"}, {"step": "CHC* → CH* + C*", "times": "2", "values": "as above"}, {"step": "CO* → CO(g)", "times": "4", "rev-vdW-DF2": [2.24, 2.24, -7.5, -3.5, -0.7], "r²SCAN+rVV10": [2.48, 2.48, -10.0, -5.6, -2.5], "optB88-vdW": [2.2, 2.2, -7.1, -3.2, -0.4], "RPBE": [1.87, 1.87, -3.6, -0.3, 2.0], "log10_prefactor": 16.2}, {"step": "CH* → C* + H*", "times": "7", "values": "as above"}, {"step": "2 H* → H2*, with no saddle by assumption", "times": "17/2", "values": "as above"}, {"step": "H2* → H2(g)", "times": "17/2", "values": "as above"}, {"step": "Ir* → Ir(s)", "values": "as above"}, {"step": "H* + O* → OH*", "times": "4", "rev-vdW-DF2": [-0.02, 0.82, 5.0, 6.5, 7.5], "r²SCAN+rVV10": [-0.02, 0.93, 3.8, 5.5, 6.7], "optB88-vdW": [-0.04, 0.86, 4.6, 6.1, 7.2], "RPBE": [-0.07, 0.84, 4.8, 6.2, 7.3], "bonds_at_the_saddle": "O–H 1.40 Å", "log10_prefactor": 13.6}, {"step": "2 OH* → H2O* + O*", "times": "2", "rev-vdW-DF2": [0.47, 0.47, 9.8, 10.8, 11.4], "r²SCAN+rVV10": [0.59, 0.59, 8.5, 9.7, 10.6], "optB88-vdW": [0.47, 0.47, 9.8, 10.8, 11.3], "RPBE": [0.35, 0.35, 10.9, 11.2, 11.5], "bonds_at_the_saddle": "O–H 1.22 Å, H–O 1.22 Å", "log10_prefactor": 14.9}, {"step": "H2O* → H2O(g)", "times": "2", "values": "as above"}]}, "by_thermodynamics": {"about": "Each reactant's most favourable overall reaction by itself or with the film, whatever its rate, among the calculated solids and this network's gases, by rev-vdW-DF2's free energy at 300 °C.", "Ir(acac)3": {"reaction": "Ir(acac)3(g) → Ir(s) + 27/4 C(s) + 3 CO2(g) + 21/4 CH4(g)", "electronic energy, and free energy at 200, 300 and 400 °C with each gas at 1 bar, in eV": {"rev-vdW-DF2": [-4.68, -9.81, -10.78, -11.72], "r²SCAN+rVV10": [-4.52, -9.65, -10.61, -11.55], "optB88-vdW": [-4.56, -9.69, -10.65, -11.59], "RPBE": [-5.51, -10.64, -11.61, -12.55]}, "agreement": "The functionals agree on the sign at 300 °C, where they differ by up to 1.00 eV, or 9% of its mean size."}, "H2O": "none"}, "decomposition_in_the_gas": {"method": "Single points in Gaussian bases in our DFT code, on PBE0-D3(BJ) structures, for the single steps that a search with the learned potential OrbMol-v2 found likeliest. Saddles have transition-state theory's rates, and bonds that break without one a ceiling, from rejoining at every collision. The rates are for 10 Pa of the vapour in 100 Pa of N2, and are forward ones alone, so less is lost where the products rejoin. Surfaces, chains and routes of several steps aren't counted, and can be far faster. Against 5 measured rates of silanes' and aluminium alkyls' eliminations at high pressure, the rates were off by a mean factor of 18.1 in ωB97M-V, 19.8 in PBE0-D3(BJ) and 86.0 in r²SCAN-D4. As free-energy barriers, in ωB97M-V, 8 differences between them of over 0.2 eV (0.68 on average) were 29% off, and 100% had the right sign. So ωB97M-V missed our pass mark (tenfold, with differences under 50% off and 85% right in sign). No transition metal's rate was checked, nor the slowing at low pressure. These rates aren't in the simulation.", "Ir(acac)3": {"fastest_at_400_°C": "Ir(acac)3 → Ir(acac)2 + acac", "log10 of a ceiling on the calculated channels' forward rate per second at 200, 300 and 400 °C": {"ωB97M-V": [-12.3, -6.2, -2.0], "PBE0-D3(BJ)": [-11.5, -5.6, -1.4], "r²SCAN-D4": [-12.6, -6.5, -2.2], "ωB97M(2)": [-14.3, -7.9, -3.4]}}, "H2O": {"fastest_at_400_°C": "H2O → OH + H", "log10 of a ceiling on the calculated channels' forward rate per second at 200, 300 and 400 °C": {"ωB97M-V": [-45.4, -36.0, -29.4], "PBE0-D3(BJ)": [-44.1, -35.0, -28.5], "r²SCAN-D4": [-44.1, -34.9, -28.5], "ωB97M(2)": [-45.7, -36.3, -29.6], "CCSD(T)": [-45.7, -36.3, -29.6]}}}}, "simulated_growth": {"about": "Simulated every 25 °C. Growth is the metal's atoms a nm² in the last cycle, and counts from 0.15. It's unlimited, as in chemical vapour deposition, if it's over 30 or if a dose of the precursor by itself still deposits over a quarter as much after 200 to 1,900 s of it, on the shared steps, which lack any traps or routes that this cycle's add. That deposit may then still be changing, by tenfold or more. What one reactant deposits otherwise is named at about that share, and etching is a net loss of the metal. Such rates assume an endless supply of gas. Self-limited growth needn't be saturated, since the cycle may clear the residues that stop a reactant by itself. A window is where growth is self-limited, the metal's share of the deposit is within 9 at.% of the film's, the precursor doesn't go on depositing with its residues, and no foreign solid is named. One is named only if it's favoured at the end of every dose (in unlimited growth, of the precursor's), among the elements and the incomplete set of compounds, nearly all binary, that were calculated. The face also has to hold over one atom a nm² of each of its foreign elements, even if only in whole ligands, so a solid may be favoured within a window too. Of several, the one that gains most for each of its atoms is named, though another may be more stable. Where the cycles swing, and no solid passes that test in all of them, one that passes it in over half of them is named. Wherever growth passed those tests as self-limited, up to five cycles were also run with the precursor's dose 100 times as long, and likewise with that of any co-reactant with Al or Zn. The precursor's part of a deposit is its metal, and that co-reactant's is all the rest. Unless that part was then under 4.5 atoms a nm², or under 7.5 times the usual growth, whole runs followed with the dose 10 and 100 times as long, and one that swings gives its mean. A rise from one length to the next is steep if each usual dose's length adds over 0.15 atoms a nm², and over a quarter of the usual growth. Growth doesn't count as self-limited where that part passes 45 atoms a nm² (80 for the precursor on a metal, with a co-reactant of Si or B, or with one of Al or Zn where the precursor alone deposits under 0.15) with or after a steep rise, even if it then levels off. Where the hundredfold dose gave under 45, but over 13.5 and over 22.5 times the usual growth, a dose 1,000 times as long was run too, which counts only if its own rise is steep. All those runs start from the clean face, which a longer dose can poison sooner, so a rise can be missed. The amounts are given up to 400 °C, and not for the further runs. All four functionals put every checked deposition from a halide, a carbonyl or RuO4 too far uphill, by about half of its enthalpy's mean size, so a lack of growth, or etching, may be false even where they agree.", "doubt": "The precursor's carbon has no sink in the model's main runs, so any that stays shuts the face, and limits the growth by assumption. A lack of deposition by the precursor alone, or a window's upper end, is therefore no sign that it's stable. In the other limit, if its carbon can also become graphite with no barrier, which may be too easy, the precursor alone first goes on depositing at 250 °C in rev-vdW-DF2. Only bare C atoms and chains become graphite, so any other fragments can jam the face, and delay that by over 100 K. Near or below the simulated amounts of C*, DFT's layers rebuild the face or react, so their saturation is unsure, and a real face may go on reacting.", "rev-vdW-DF2": {"outcomes": {"50 to 75 °C": "no growth of Ir, with solid C favoured", "100 to 125 °C": "no growth of Ir", "150 to 650 °C": "self-limited growth"}, "°C": [100, 150, 200, 250, 300, 350, 400], "Ir in a cycle": [0, 0.47, 0.79, 0.71, 0.71, 0.7, 0.7], "Ir from the precursor alone, with no sink for its carbon": [0, 0, 0, 0, 0, 0, 0], "Ir from the precursor alone, if its residues can form solids, and its carbon graphite, with no barrier": [0, 0.019, 0.036, 0.3, 3.0, 23, 130], "C left in broken ligands by its first dose": [10, 10, 8.9, 7.7, 6.7, 6.7, 6.7], "at_125_°C_where_the_cycles_give_no_growth": {"left_on_each_nm2": {"O*": 6.4, "CHC*": 5.0}, "most_limiting_step": "The face is still slowly filling with O, of which the doses remove less than they bring."}}, "r²SCAN+rVV10": {"outcomes": {"50 to 100 °C": "no growth of Ir, with solid C favoured", "125 °C": "no growth of Ir", "150 to 650 °C": "self-limited growth"}, "°C": [100, 150, 200, 250, 300, 350, 400], "Ir in a cycle": [0, 0.49, 0.68, 0.76, 0.74, 0.75, 0.72], "Ir from the precursor alone, with no sink for its carbon": [0, 0, 0, 0, 0, 0, 0], "Ir from the precursor alone, if its residues can form solids, and its carbon graphite, with no barrier": [0, 0.007, 0.0057, 0.055, 0.98, 8.8, 57], "C left in broken ligands by its first dose": [8.5, 9.4, 9.3, 8.4, 7.3, 6.8, 6.8], "at_125_°C_where_the_cycles_give_no_growth": {"left_on_each_nm2": {"H*": 12, "O*": 4.5, "CHC*": 3.1, "C2H2*": 1.2}, "most_limiting_step": "The face is still slowly filling with O, of which the doses remove less than they bring."}}, "optB88-vdW": {"outcomes": {"50 to 100 °C": "no growth of Ir, with solid C favoured", "125 °C": "no growth of Ir", "150 to 650 °C": "self-limited growth"}, "°C": [100, 150, 200, 250, 300, 350, 400], "Ir in a cycle": [0, 0.47, 0.82, 0.71, 0.82, 0.79, 0.78], "Ir from the precursor alone, with no sink for its carbon": [0, 0, 0, 0, 0, 0, 0], "Ir from the precursor alone, if its residues can form solids, and its carbon graphite, with no barrier": [0, 0, 0.034, 0.55, 8.8, 110, 880], "C left in broken ligands by its first dose": [11, 11, 9.3, 7.7, 7.0, 6.8, 6.7], "at_125_°C_where_the_cycles_give_no_growth": {"left_on_each_nm2": {"O*": 7.1, "CHC*": 3.2, "CH2CCH*": 1.1, "CHCCH*": 0.93}, "most_limiting_step": "None was found within a few cycles, but making C2H2* → 2 CH* ten times faster both ways helps later. Over the last 20 of 200 more cycles the mean growth is 0.0013 with that haste, and 0.00019 without. No other step was followed so long."}}, "RPBE": {"outcomes": {"50 to 650 °C": "no growth of Ir"}, "°C": [100, 150, 200, 250, 300, 350, 400], "Ir in a cycle": [0, 0, 0, 0, 0, 0, 0], "Ir from the precursor alone, with no sink for its carbon": [0, 0, 0, 0, 0, 0, 0], "Ir from the precursor alone, if its residues can form solids, and its carbon graphite, with no barrier": [0, 0, 0, 0, 0, 0, 0], "C left in broken ligands by its first dose": [0, 0, 0, 0, 0, 0, 0], "at_400_°C_where_the_cycles_give_no_growth": {"left_on_each_nm2": {"O*": 7.4}}}, "rev-vdW-DF2, if every adsorbate crowds every other": {"50 to 175 °C": "no growth of Ir, with solid C favoured", "200 °C": "self-limited growth, with solid C favoured", "225 to 250 °C": "self-limited growth", "275 to 500 °C": "no growth of Ir", "525 to 650 °C": "self-limited growth"}}, "one_simulated_cycle": {"about": "Cycle 3 of rev-vdW-DF2's simulation at 275 °C, on each nm². Only the largest amounts are given.", "doses": [{"dose": "Ir(acac)3", "gases_given_off_less_taken_up": {"H2O(g)": 5.9, "CO2(g)": 2.3, "H2(g)": 1.3, "CO(g)": 1.3, "Ir(acac)3(g)": -0.7}, "left_after_its_purge": {"C*": 6.1, "CHC*": 0.35, "CO*": 0.17}}, {"dose": "H2O", "gases_given_off_less_taken_up": {"H2(g)": 22, "H2O(g)": -22, "CO2(g)": 7.0}, "left_after_its_purge": {"O*": 7.7}}]}, "simulated_window_up_to_400_°C": {"rev-vdW-DF2": "150 to 400 °C", "r²SCAN+rVV10": "150 to 400 °C", "optB88-vdW": "150 to 400 °C", "RPBE": "none", "agreement": "The functionals disagree on whether there is one.", "rev-vdW-DF2, if every adsorbate crowds every other": "225 to 250 °C", "rev-vdW-DF2, if the steps whose tops weren't found have no barrier": "150 to 400 °C", "what the precursor's own deposition leaves of each window if its carbon can also become graphite with no barrier": {"rev-vdW-DF2": "150 to 225 °C", "r²SCAN+rVV10": "150 to 250 °C", "optB88-vdW": "150 to 225 °C"}, "caveat": "Within rev-vdW-DF2's window, a long dose of the precursor by itself favours solid C. It might go on decomposing on that solid, which the model can't show, so a real window may end far lower.", "solids_within_a_cycle": "At 275 °C rev-vdW-DF2 favours solid C after Ir(acac)3, by 0.30 eV an atom. The model keeps such atoms on top, for another dose to remove, so a real film may be less pure, or that solid."}}